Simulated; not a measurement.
{"formula": "P2O5", "space_group": "Fdd2", "property": "surface energy and band edges", "of": {"face": "(0 2 1)", "terminations": ["2 O (out of PO3), with P at 0.92 Å, PO3 at 1.12 Å and O at 1.58 Å beneath it as cut", "O, with O at 0.91 Å, O at 1.11 Å, PO (out of PO3) at 1.36 Å and P at 1.57 Å beneath it as cut"]}, "method": {"name": "r²SCAN on a slab, with HSE06 for the band edges that are marked so", "program": "dft", "known_error": "We haven't tested such a face's values against measurement."}, "notes": ["The cut parts groups that share a corner in the crystal, and leaves the bridging O on only one of them. Such a face may bond again in a way that wasn't found, and lie much lower.", "The cut isn't flat, but goes round some atoms.", "The cut breaks 3.8 P–O (1.59 Å) bonds per nm², for the two new faces together.", "The slab's two sides differ, so its energy and stress are their means, and any pair of numbers is in the order of the terminations.", "The slab is bare and stoichiometric. A learned potential (PET-OMat) chose its cut and starting positions, from which r²SCAN relaxed it, with its middle held. A reconstruction may have been missed.", "The remaining notes are on the crystal's structure and ground state.", "A real form can lie above another if it is made at high pressure or temperature. DFT can also misrank two forms, as r²SCAN puts rutile above anatase, and hcp Co above bcc.", "The gap in r²SCAN is typically 20 to 30% too narrow, by our tests."], "caution": "Some of these results are doubtful; see the notes after them.", "structure": {"cell": {"a": 8.137, "b": 16.367, "c": 5.32}, "sites": [["P", "16b", 0.0802, 0.0753, 0], ["O", "8a", 0, 0, 0.1431], ["O", "16b", 0.0709, 0.3637, 0.4746], ["O", "16b", 0.0842, 0.3062, 0.0188]], "relaxed_in": "r²SCAN", "starting_structure": "a measured one from the Crystallography Open Database", "slab": {"atoms": 112, "thickness_A": 17.8, "surface_cell": {"a": 8.14, "b": 10.57, "gamma": 67.4}}}, "values": {"mean_surface_energy_J_per_m2": 0.6, "ionisation_energy_eV": null, "electron_affinity_eV": null, "mean_tensile_surface_stress_averaged_over_directions_N_per_m": 0.2, "outer_atoms_move_out_from_slab_middle_A": [{"O": {"least": -1.56, "greatest": 0.24}}, {"O": -1.0}]}, "ground_state": {"method": "r²SCAN", "program": "dft", "energy_above_hull_meV_per_atom": 7, "magnetic_order": "none"}, "notes_on_the_results": {"notes": ["Once relaxed, the slab seems to have an electric field inside, which tilts its levels from one face to the other. So its levels are unreliable, and aren't given as values.", "Relaxing moves O atoms by up to 2.7 Å, so the values are of a face that has rearranged, and may no longer end as it was cut.", "The remaining notes are on the crystal's structure and ground state.", "The crystal lies 7 meV per atom above another structure of this formula, a measured one (COD 2003536) in space group Pnma, whose strongest bonds, judged by their lengths, form layers."]}, "run_times": {"this_property": ["The learned potential PET-OMat, first guess at the structure, which DFT may not use (14 atoms): 12 s on 4 vCPUs (AMD EPYC).", "The learned potential PET-OMat, screening and relaxations of candidate slabs, 5 runs (at most 128 atoms): from 1.8 min (1 face) to 14 min (14 faces) on 16 vCPUs, summing to 24 min.", "r²SCAN single point, 18 runs: from 14 s (56 atoms, 6 k-points, cell with vacuum) to 7.3 min (112 atoms, 42 k-points, cell with vacuum) on 16 vCPUs, summing to 26 min.", "r²SCAN single point, 9 runs: from 10 s (14 atoms, 75 k-points) to 33 s (42 atoms, 6 k-points, cell with vacuum) on 4 vCPUs (AMD EPYC), summing to 3.1 min.", "r²SCAN relaxation in a fixed cell, 8 runs (cell with vacuum): from 25 s (28 atoms, 16 k-points, 10 steps) to 72 s (112 atoms, 4 k-points, 9 steps) on 16 vCPUs, summing to 6.7 min.", "r²SCAN single point with band energies, 4 runs (cell with vacuum): from 56 s (70 atoms, 12 k-points, bands at 18 k-points) to 2.2 min (112 atoms, 6 k-points, bands at 17 k-points) on 16 vCPUs (AMD EPYC), summing to 5.5 min.", "r²SCAN single point with band energies, 2 runs (14 atoms, bands at 1 k-point): 9 s (32 k-points) and 10 s (63 k-points) on 4 vCPUs (AMD EPYC).", "HSE06 single point with band energies (14 atoms, 32 k-points, bands at 1 k-point): 17 s on 16 vCPUs (AMD EPYC).", "HSE06 single point, 4 runs (cell with vacuum): from 93 s (28 atoms, 9 k-points) to 22 min (70 atoms, 4 k-points) on 16 vCPUs (AMD EPYC), summing to 41 min.", "Together these used 28 vCPU-hours.", "These runs were for 6 cuts of its faces together."]}}